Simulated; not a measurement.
{"formula": "MgCO3", "space_group": "R-3c", "property": "electric field gradients and quadrupole couplings", "method": {"name": "r²SCAN", "program": "dft", "known_error": "In our tests on 74 crystals, 83 quadrupole couplings of various elements lay typically 10% from the measured ones, and within 25% four times in five, though small ones can be far off."}, "notes": ["The gradients are for atoms at rest. Vzz is the tensor's principal value of largest size. A coupling is the size of eQVzz/h, for the isotope's tabulated quadrupole moment Q (Stone, IAEA, INDC(NDS)-0833, 2021).", "The remaining notes are on the crystal's structure and ground state.", "The gap in r²SCAN is typically 20 to 30% too narrow, by our tests."], "caution": "Some of these results are doubtful; see the notes after them.", "structure": {"cell": {"a": 4.636, "c": 14.949}, "sites": [["Mg", "6b", 0, 0, 0], ["C", "6a", 0, 0, 0.25], ["O", "18e", 0.277, 0, 0.25]], "relaxed_in": "r²SCAN", "starting_structure": "a measured one from the Crystallography Open Database"}, "values": {"sites": {"Mg": {"Vzz_1e21_V_per_m2": -0.49, "asymmetry": 0.0, "Vzz_axis": "along c", "isotope": "25Mg", "quadrupole_coupling_size_MHz": 2.35, "highest_NQR_line_MHz": 0.706}, "C": {"Vzz_1e21_V_per_m2": 3.17, "asymmetry": 0.0}, "O": {"Vzz_1e21_V_per_m2": 12.5, "asymmetry": 0.92, "isotope": "17O", "quadrupole_coupling_size_MHz": 7.74, "highest_NQR_line_MHz": 2.08}}}, "ground_state": {"method": "r²SCAN", "program": "dft", "energy_above_hull_meV_per_atom": 0, "magnetic_order": "none"}, "notes_on_the_results": {"notes": ["Where the asymmetry is near 1, Vzz's sign and axis say little.", "The remaining notes are on the crystal's structure and ground state.", "Learned potentials relaxed some other structures of this formula and put them higher, and DFT didn't calculate them, so one may still be lower."]}, "run_times": {"this_property": ["r²SCAN single point with electric field gradients (10 atoms, 448 k-points): 5 s on 4 vCPUs (Intel Xeon)."]}}